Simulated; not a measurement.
{"formula": "CsAc(SeO4)2", "space_group": "P-3", "property": "effective masses", "method": {"name": "r²SCAN without spin–orbit coupling or phonons, as the bare bands' conductivity masses, averaged over each edge's carriers at 300 K", "program": "The DFT code and BoltzTraP2 26.3.1"}, "notes": ["A carrier's mass is the harmonic mean over directions.", "The distance to the next band is the least at one k-point, among the states within 0.1 eV of the edge.", "Spin–orbit coupling on its heavy atoms can change the masses markedly.", "The remaining notes are on the crystal's structure and ground state.", "The gap in r²SCAN is typically 20 to 30% too narrow, by our tests."], "caution": "Some of these results are doubtful; see the notes after them.", "values": {"electron_mass_mₑ": 0.6, "electron_masses_by_direction_mₑ": {"in the ab plane": 0.59, "along c": 0.62}, "electron_density_of_states_mass_mₑ": 0.59, "effective_density_of_conduction_states_at_300_K_per_cm3": 1.1e+19, "conduction_bottom_at": "Γ", "distance_to_the_next_conduction_band_eV": 1.25, "hole_mass_mₑ": 4.5, "hole_masses_by_direction_mₑ": {"in the ab plane": 5.1, "along c": 3.7}, "hole_density_of_states_mass_mₑ": 7.9, "effective_density_of_valence_states_at_300_K_per_cm3": 5.6e+20, "valence_top_at": "Γ", "distance_to_the_next_valence_band_eV": 0.0}, "structure": {"cell": {"a": 5.655, "c": 9.174}, "sites": [["Cs", "1a", 0, 0, 0], ["Ac", "1b", 0, 0, 0.5], ["Se", "2d", "1/3", "2/3", 0.2618], ["O", "2d", "1/3", "2/3", 0.0857], ["O", "6g", 0.0869, 0.3738, 0.3273]], "relaxed_in": "r²SCAN", "starting_structure": "a calculated one from the Alexandria database"}, "ground_state": {"method": "r²SCAN", "program": "dft", "energy_above_hull_meV_per_atom": 33, "magnetic_order": "none"}, "notes_on_the_results": {"notes": ["Two bands meet at the valence top, to within 5 meV.", "The remaining notes are on the crystal's structure and ground state.", "The crystal lies 33 meV per atom above another structure of this formula, one built by analogy with a form of NaPrSe₂O₈, in space group C2/m."], "on_the_method": {"known_error": "We have no test on bands as narrow as its holes', whose masses depend strongly on the functional, and whose real carriers often hop as small polarons, while in our tests the electrons' masses of 12 semiconductors were 8% off HSE06's."}}, "run_times": {"this_property": ["r²SCAN single point with band energies (12 atoms, 48 k-points, bands at 44 k-points): 14 s on 4 vCPUs (AMD EPYC).", "r²SCAN single point with band energies, 4 runs (12 atoms, 48 k-points): from 13 s (bands at 128 k-points) to 23 s (bands at 320 k-points) on 16 vCPUs, summing to 69 s.", "BoltzTraP2, band interpolation and Boltzmann transport (12 atoms, 6 bands, 420 irreducible k-points): 7 s on 4 vCPUs (Intel Xeon).", "Together these used 20 vCPU-minutes."]}}